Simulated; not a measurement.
{"formula": "ScMnGa5", "space_group": "P4/mmm", "property": "plasma frequency and Fermi velocity", "method": {"name": "r²SCAN", "program": "The DFT code and BoltzTraP2 26.3.1", "known_error": "In our tests on 28 metals, its plasma frequencies missed the measured ones by 13% in the median and were mostly too high, most of all in the magnets Fe and FeSn, at 1.7 and 2.6 times the measured."}, "notes": ["BoltzTraP2 interpolated the bands from 567 irreducible k-points. The sums over the Fermi surface are at 300 K, without spin–orbit coupling. The plasma frequency is Drude's, unscreened. All electrons are taken to have one mean free path λ, which isn't calculated. Correlations that make electrons heavier are left out.", "These are the figures of the magnetic order that is given, and can change much with that order.", "The remaining notes are on the crystal's structure and ground state.", "r²SCAN can give a metal moments that are too large, or that the real one lacks, and can choose the wrong order."], "caution": "The crystal's structure or ground state is in some doubt; see the notes after the results.", "values": {"plasma_frequency_eV": 3.91, "rms_fermi_velocity_1e5_m_per_s": 5.2, "resistivity_times_mean_free_path_1e-16_ohm_m2": 18.0, "lowest_plasma_frequency_eV": 3.81, "highest_plasma_frequency_eV": 4.09, "resistivity_times_mean_free_path_along_best_axis_1e-16_ohm_m2": 15.9, "resistivity_times_mean_free_path_along_worst_axis_1e-16_ohm_m2": 19.3}, "structure": {"cell": {"a": 4.192, "c": 6.685}, "sites": [["Sc", "1a", 0, 0, 0], ["Mn", "1b", 0, 0, 0.5], ["Ga", "1c", 0.5, 0.5, 0], ["Ga", "4i", 0, 0.5, 0.2966]], "relaxed_in": "r²SCAN", "starting_structure": "a calculated one from the Alexandria database"}, "ground_state": {"method": "r²SCAN", "program": "dft", "energy_above_hull_meV_per_atom": 14, "magnetic_order": "antiferromagnetic"}, "notes_on_the_results": {"notes": ["The plasma frequency is 3.81 eV in the ab plane and 4.09 along c, with a root mean square of 3.91. On their own k-mesh, these sums have 0.36 states per eV and atom at the Fermi level.", "The resistivity times λ is 19.3 × 10⁻¹⁶ Ω m² in the ab plane and 15.9 along c, with a harmonic mean of 18.0.", "The remaining notes are on the crystal's structure and ground state.", "Against the structure on which the magnetic orders were first compared, the lowest one's relaxation strains the crystal by up to 1.3%."]}, "run_times": {"this_property": ["r²SCAN single point with band energies, 7 runs (14 atoms, 360 k-points, spin-polarised): from 13 s (bands at 100 k-points) to 57 s (bands at 567 k-points) on 16 vCPUs (AMD EPYC), summing to 4.1 min.", "BoltzTraP2, band interpolation and Boltzmann transport, 4 runs (14 atoms, 10 bands): from 5 s (45 irreducible k-points) to 8 s (567 irreducible k-points) on 4 vCPUs (AMD EPYC), summing to 25 s.", "Together these used 68 vCPU-minutes."]}}